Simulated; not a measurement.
{"formula": "NaLa2NpO6", "space_group": "P2_1/c", "property": "relaxed structure and formation energy", "method": {"name": "r²SCAN+U (U = 1 eV on Np)", "program": "dft", "known_error": "On 18 oxides and halides of Np and Pu in our tests, each left out of the fit of its elements' energies, it missed measured formation enthalpies by 0.04 eV per atom on average, but, partly against estimated enthalpies, it put some halides 0.05 to 0.27 too low."}, "notes": ["A learned potential took the relaxation's first steps, and DFT finished it. No distortion of lower symmetry was looked for, except any that an order of spins or orbitals brings, so the crystal may be unstable against one.", "The values with spin–orbit coupling rest on a further run, with no atom moved and the spins started along c. All the others leave it out.", "The hull is built from a list of measured and predicted phases of these elements, in the same method. Most of those were relaxed by a learned potential and then loosely by DFT, which in a few left the potential's cell as it was.", "The energies of the metals with a U, and of O₂, F₂ and Cl₂, each have a shift that is fitted to measured formation enthalpies.", "A label such as O1 counts that element's sites, in the structure's order.", "The formation energy is relative to bcc Na, double hcp La, Np's fitted energy and O₂'s fitted energy.", "Our list of phases has no other structure of this formula, so none was compared.", "The moments on neptunium are the spins alone, without the orbital moment, which opposes the spin and is usually as large or larger. The real moments on neptunium, and their order, may be quite different, or they may vanish.", "Neptunium has no stable isotope, so this crystal is radioactive.", "The formation energy isn't corrected for spin–orbit coupling.", "In our tests on NpO₂ and PuO₂, the gap in r²SCAN+U was 0.9 to 1.4 eV too narrow (against the measured gaps in McCleskey et al., J. Appl. Phys. 113, 013515, 2013).", "With spin–orbit coupling a gap in r²SCAN+U is usually too narrow, so it needn't be nearer the real one than the gap without.", "r²SCAN+U can choose the wrong magnetic order, or give one to a crystal that really has none."], "caution": "Some of these results are doubtful; see the notes after them.", "structure": {"cell": {"a": 5.841, "b": 6.01, "c": 10.489, "beta": 121.42}, "sites": [["Na", "2a", 0, 0, 0], ["La", "4e", 0.2102, 0.0522, 0.741], ["Np", "2d", 0.5, 0, 0.5], ["O", "4e", 0.1659, 0.1915, 0.4423], ["O", "4e", 0.2007, 0.7251, 0.3976], ["O", "4e", 0.4329, 0.0851, 0.2841]], "relaxed_in": "r²SCAN+U (U = 1 eV on Np)", "before_relaxation": {"source": "a calculated one from the Alexandria database", "space_group": "P2_1/c", "cell": {"a": 5.846, "b": 6.009, "c": 10.771, "beta": 121.33}, "sites": [["Na", "2a", 0, 0, 0], ["La", "4e", 0.2115, 0.0491, 0.7422], ["Np", "2d", 0.5, 0, 0.5], ["O", "4e", 0.1691, 0.197, 0.4398], ["O", "4e", 0.1985, 0.7305, 0.3928], ["O", "4e", 0.4519, 0.0978, 0.2931]]}}, "values": {"formation_energy_eV_per_atom": -3.341, "energy_above_hull_meV_per_atom": 63, "band_gap_eV": 1.92, "gap_is_direct": false, "least_direct_gap_eV": 1.95, "density_g_per_cm3": 6.7, "volume_Å3_per_atom": 15.71, "magnetic_order": "ferromagnetic", "kind_of_order_is_decided_in_this_method": false, "net_moment_μB_per_formula_unit": 2.0, "band_gap_with_spin_orbit_eV": 1.78, "dimensions_of_bonding": 3, "is_polar": false, "nearest_neighbours_Å": {"Np–O": 2.07, "Na–O": 2.31, "La–O": 2.36}, "neighbours": {"Na": "6 O (2 at 2.31, 2 at 2.38 and 2 at 2.77 Å) [NaO₆ octahedron, uneven bonds, angles 78 to 102°]", "La": "7 O (6 at 2.36 to 2.73 and 1 at 3.12 Å) [2 more O at 3.70 to 3.72 Å]", "Np": "6 O (2 at 2.07, 2 at 2.15 and 2 at 2.23 Å) [NpO₆ octahedron, angles 84 to 96°]", "O1": "1 Np at 2.07 Å, 1 Na at 2.31 Å and 3 La (1 at 2.50, 1 at 2.73 and 1 at 3.12 Å)", "O2": "1 Np at 2.23 Å, 2 La at 2.36 and 2.46 Å and 1 Na at 2.38 Å", "O3": "1 Np at 2.15 Å, 2 La at 2.38 and 2.46 Å and 1 Na at 2.77 Å"}, "shortest_distances_of_other_pairs_Å": {"Na–La": 3.45, "La–Np": 3.56, "La–La": 3.95}, "lowest_mixture_of_other_formulas": [{"formula": "La3NpO7", "space_group": "P-1", "share_of_atoms": 0.733, "formation_energy_eV_per_atom": -3.721, "structure_is_by_analogy": true}, {"formula": "Na3NpO4", "space_group": "Fmmm", "share_of_atoms": 0.267, "formation_energy_eV_per_atom": -2.529}], "energy_above_that_mixture_meV_per_atom": 63}, "notes_on_the_results": {"notes": ["The lowest orders that were compared lie within 1 meV per magnetic atom of each other, so in this method the crystal would order only below about 10 K, if at all, unless other pairs of spins couple more strongly.", "Through its 6 O, Na shares faces with 2 La, edges with 2 La, and corners with 4 La and 6 Np. Through its 7 O, La shares a face with 1 Na, edges with 1 Na, 3 La and 3 Np, and corners with 2 Na, 4 La and 1 Np. Through its 6 O, Np shares edges with 6 La, and corners with 6 Na and 2 La.", "The magnetic order is undecided, since the lowest states are too close to rank with confidence.", "The gap depends on the order: in r²SCAN+U and on the same k-points, another state, with opposed spins and no net moment, has a gap that is 0.05 eV wider.", "Occupations of the f shells' natural orbitals, out of 1 for each spin, with U = 1 eV on Np: Np, majority 0.99 × 2, 0.35, 0.26, 0.16, 0.11, 0.08 and minority 0.22, 0.18, 0.15, 0.09, 0.08, 0.05, 0.00. These 5f orbitals are found without spin–orbit coupling, which would mix them, so the real states are combinations of them.", "The electrons with a U may settle in several states, and this is the lowest that a search found in this cell.", "The band gap is indirect, from a point near k = (0.49, 0.38, 0) to the zone-boundary point k = (0.5, 0, 0). Both edges of the gap belong to the majority spin. The least direct gap within one spin lies at a point near k = (0.49, 0.28, −0.01). Here k is in the reciprocal axes of the conventional cell."]}, "run_times": {"relaxation_and_ground_state": ["The learned potential PET-OMat, first guess at the structure, which DFT may not use (20 atoms): 10 s on 4 vCPUs (AMD EPYC).", "r²SCAN+U single point, 8 runs (20 atoms): from 18 s (24 k-points, light settings) to 71 s (36 k-points, spin-polarised) on 4 vCPUs, summing to 7.1 min.", "r²SCAN+U single point, 12 runs (spin-polarised): from 27 s (20 atoms, 24 k-points, light settings) to 4.4 min (40 atoms, 80 k-points) on 16 vCPUs (Intel Xeon), summing to 18 min.", "r²SCAN+U search for the lowest filling of the orbitals, 2 runs (20 atoms, 8 k-points, spin-polarised, light settings): 30 to 36 s each on 4 vCPUs (Intel Xeon).", "r²SCAN+U relaxation (20 atoms, 36 k-points, spin-polarised, 11 steps): 6.6 min on 16 vCPUs (Intel Xeon).", "r²SCAN+U single point with band energies, 4 runs (20 atoms, spin-polarised): from 27 s (24 k-points, bands at 18 k-points) to 99 s (160 k-points, bands at 33 k-points) on 16 vCPUs (Intel Xeon), summing to 4.8 min.", "r²SCAN+U+SOC single point with band energies, 2 runs (20 atoms, 24 k-points): 4.0 min (bands at 18 k-points) and 17 min (with a search for the band edges over many further k-points) on 16 vCPUs (Intel Xeon).", "Together these used 14 vCPU-hours."]}}